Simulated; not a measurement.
{"formula": "CrNb4C2S4", "space_group": "P2/m", "property": "magnetic ground state among collinear orders", "method": {"name": "r²SCAN", "program": "dft", "known_error": "On metals of V to Ni other than oxides and halides in our tests, it told rightly whether a magnet has a net moment or is an antiferromagnet in 82 of 96, made strong magnets' net moments 14% too large on average, and gave moments to 13 of 22 that have no magnetic order. Its competing phases and elements may have used any of our builds. Put on one zero, their energies agreed within 0.13 meV per atom in nine of ten, but about one magnetic run in fifty ended in another state."}, "notes": ["The moments are spins alone, and a site's is that within a sphere whose radius is about 0.4 of its atom's shortest bond.", "Plain r²SCAN's moments in the antiferromagnetic metals that we tested were about right where the measured ones are large, but 1 to 2 μB too high where those are about 2 μB or less. Plain r²SCAN also gives moments, small or large, to many metals that have no magnetic order."], "caution": "Some of these results are doubtful; see the notes after them.", "values": {"magnetic_order": "antiferromagnetic", "kind_of_order_is_decided_in_this_method": true, "net_moment_μB_per_formula_unit": 0.0, "site_moments_μB": {"Cr": [2.97, -2.97]}, "list_of_orders": [{"order": "the ground state's order (spins opposed in all of the Cr–Cr pairs at 3.35 Å, none at 5.77 Å and none at 8.76 Å)", "energy_meV_per_magnetic_atom": -37}, {"order": "spins opposed in all of the Cr–Cr pairs at 3.35 Å, all at 5.77 Å and none at 8.76 Å", "energy_meV_per_magnetic_atom": -29}, {"order": "spins opposed in all of the Cr–Cr pairs at 3.35 Å, none at 5.77 Å and all at 8.76 Å", "energy_meV_per_magnetic_atom": -19.4}, {"order": "spins opposed in all of the Cr–Cr pairs at 3.35 Å, all at 5.77 Å and all at 8.76 Å", "energy_meV_per_magnetic_atom": -16.7}, {"order": "parallel spins", "energy_meV_per_magnetic_atom": 0}]}, "structure": {"cell": {"a": 5.77, "b": 3.336, "c": 8.788, "beta": 102.08}, "sites": [["Cr", "1a", 0, 0, 0], ["Nb", "2m", 0.1188, 0, 0.371], ["Nb", "2n", 0.3688, 0.5, 0.6311], ["C", "1f", 0, 0.5, 0.5], ["C", "1g", 0.5, 0, 0.5], ["S", "2m", 0.2717, 0, 0.826], ["S", "2n", 0.2305, 0.5, 0.171]], "relaxed_in": "r²SCAN", "starting_structure": "a calculated one from the Materials Project"}, "ground_state": {"method": "r²SCAN", "program": "dft", "energy_above_hull_meV_per_atom": 15}, "notes_on_the_results": {"notes": ["By their coarse meshes of k-points, the list's energies can be several meV off.", "Spins are opposed in all of the Cr–Cr pairs at 3.34 Å. The spins form alternating (010) layers, 3.3 Å apart.", "This is the lowest state found from ten collinear starts. The list's distances and energies, per Cr, are from rougher runs with fewer k-points, on the structure relaxed from parallel spins. With the two compared states relaxed and with the full k-points, this state lies 37 meV per Cr below parallel spins. The list leaves out further states, from −13.9 up."]}}